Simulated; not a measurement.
{"step": "CH3OH* → CH2OH* + H*", "covered_by": "(Cp)*, 3 in the cell, or 1.6 a nm²", "abbreviations": {"Cp": "cyclopentadienyl, C5H5"}, "face": "Ir(211)", "about": "Part of a network of reactions for the thermal atomic layer deposition of Ir on itself. The slab was cut from the crystal at rev-vdW-DF2's lattice (a = 3.859 Å), and is 8.5 Å thick, with its lowest 50% of atoms held. It has (111) terraces three atoms wide, between (100) steps. In rev-vdW-DF2's tests of this slab with Cl, CO and an adatom, a finer k-mesh than the energies' moved an energy of adsorption by up to 0.008 eV (0.4%), a wider cell (where the site was the same) by 0.009 eV (0.5%), and more held layers by 0.02 eV (1.2%), where the percentages are of those energies' mean size.", "method": "Plane-wave PAW DFT in our DFT code. rev-vdW-DF2 made the structures and vibrations, from starts that learned potentials proposed, and r²SCAN+rVV10, optB88-vdW and RPBE are single points on those structures. optB88-vdW is close kin to rev-vdW-DF2, so their agreement shows little. RPBE has no dispersion, so it binds large fragments too weakly, to the slab and to each other. A star marks what is adsorbed. Energies are electronic, with no zero-point energy unless they say so. PET-MAD ran with D3 dispersion. The slab is Ir120, with its lowest 60 atoms held, in a cell of 1.82 nm² by 25 Å, with a dipole correction. Its k-mesh is 2×2 shifted for structures and 2×2 shifted for energies, which are extrapolated from a Gaussian smearing of 0.2 eV. Each energy had a search for lower electronic states. rev-vdW-DF2's also tested for a magnet, and the other methods have spin only where it found one. In a bond or a structure the slab's atoms are marked (s) and the layer's (l), and z is from the slab's highest atom under the layer alone. Atoms count as bonded within 1.22 times the sum of their covalent radii plus 0.1 Å, and hollows of different stacking aren't told apart. Wavenumbers are with the slab held still, so by the reduced mass the stretch of a bond to one of its atoms is too low, by up to about half where that atom is much the lighter. The layer is held still too, so the stretch of a heavy atom's bond to one of its light atoms can be several times too low. The layer's copies are spectators, and whatever the equation names is added to them. Every structure has that same count, which stay whole on the slab but are arranged anew, and its energy is taken against the layer alone, as its own search arranged it, which needn't be the lowest way. What is added can squeeze the spectators into the rest of a small cell, which can cost more than on a wide face at this coverage. Only a metal atom that is added, bare or in a complex, may bond to spectators, and not if one of its ligands is their like. Any other bond to one counts as another species, and so as another step. Whether such a layer would form, or last at a process's temperature, isn't tested here. Each reactant and product is at its lowest found, in a cell of its own with the whole layer.", "the_layer_alone_in_rev-vdW-DF2": {"copies_by_their_bonds": {"C to 1 Ir (×5)": 3}}, "search": "The learned potential PET-MAD began 18 scans and 40 guesses with the bonds half made, tried tops in 64 further arrangements of the spectators, and refined the lowest. DFT tried 3 of its lowest paths, and a lower one may exist. Moves between sites, of the spectators too, are taken to be faster than the step.", "known_errors": ["Against 15 barriers of small molecules on Ru, Rh, Ir and NiAl, derived from measurements (three are those of functionals that match molecular beams, one of them RPBE), the mean absolute error was 0.41 eV (46% of the mean size) in rev-vdW-DF2, 0.50 (55%) in r²SCAN+rVV10, 0.35 (39%) in optB88-vdW and 0.16 (18%) in RPBE. On average rev-vdW-DF2 put the 7 from the gas 0.56 eV (77%) too low, the 5 splittings on the surface 0.29 eV (31%) too low and the 3 recombinations 0.28 eV (22%) too high. In rev-vdW-DF2, 29 differences between them of over 0.2 eV (0.87 on average) were 58% off, and 86% had the right sign. So rev-vdW-DF2 missed our pass mark (0.2 eV and 25%, with differences under 50% off and 85% right in sign). RPBE met it. Trends between faces are barely tested. No measured case had a halogen, a precursor or a large ligand, or was on Mo or a silicide.", "That check is of clean faces. Among spectators only two values were checked, water's binding among O on Ru and CO's barrier to burning among O on Rh (with 0.44 of a layer, against the measured 0.5), and the mean absolute error was 0.18 eV (20% of the mean size) in rev-vdW-DF2, 0.33 (37%) in r²SCAN+rVV10, 0.18 (21%) in optB88-vdW and 0.27 (30%) in RPBE. These are too few for a pass.", "A lower arrangement may exist. A fragment that is no step's reactant has seldom had such a start.", "Of 161 random states and tops on covered faces, a search twice as long from another seed found one lower by over 0.1 eV for 29 (18%), by 1.12 eV at most, and only a higher one for 25. It found one for 1 of the 2 that had none.", "In 14 random cases with no spin in the narrower cells, VASP's r²SCAN+rVV10 gave the saddles' heights over their two ends within 0.008 eV of this program's on average (1.0% of their mean size), and 0.04 eV at worst."], "outcome": "The top is a saddle that was converged on DFT's forces, with a negative curvature along its mode. DFT relaxations from its two sides gave the structures before and after it. Those could stop at 0.05 eV/Å, so either may be a shelf and no true minimum.", "top_above_the_reactants_eV": {"covered": {"rev-vdW-DF2": 0.49, "r²SCAN+rVV10": 0.47, "optB88-vdW": 0.57, "RPBE": 0.53, "range": "0.10 eV, 19% of their mean size (0.10 eV without RPBE)"}, "clean": {"rev-vdW-DF2": 0.46, "r²SCAN+rVV10": 0.39, "optB88-vdW": 0.56, "RPBE": 0.56}}, "top_above_the_free_molecule_eV": {"covered": {"rev-vdW-DF2": -0.3, "r²SCAN+rVV10": -0.51, "optB88-vdW": -0.26, "RPBE": 0.46, "range": "0.97 eV, 254% of their mean size (0.25 eV without RPBE)", "signs": "differ, but only by RPBE's"}, "clean": {"rev-vdW-DF2": -0.46, "r²SCAN+rVV10": -0.72, "optB88-vdW": -0.37, "RPBE": 0.29}}, "top_above_the_products_eV": {"covered": {"rev-vdW-DF2": 1.23, "r²SCAN+rVV10": 1.34, "optB88-vdW": 1.21, "RPBE": 1.16, "range": "0.18 eV, 15% of their mean size (0.13 eV without RPBE)"}, "clean": {"rev-vdW-DF2": 1.25, "r²SCAN+rVV10": 1.32, "optB88-vdW": 1.25, "RPBE": 1.21}}, "reaction_energy_eV": {"covered": {"rev-vdW-DF2": -0.74, "r²SCAN+rVV10": -0.87, "optB88-vdW": -0.64, "RPBE": -0.62, "range": "0.25 eV, 35% of their mean size (0.23 eV without RPBE)", "signs": "agree"}, "clean": {"rev-vdW-DF2": -0.79, "r²SCAN+rVV10": -0.92, "optB88-vdW": -0.69, "RPBE": -0.65}}, "rise_of_the_top_from_the_clean_face_eV": {"rev-vdW-DF2": 0.15, "r²SCAN+rVV10": 0.21, "optB88-vdW": 0.11, "RPBE": 0.17, "range": "0.10 eV, 62% of their mean size (0.10 eV without RPBE)", "signs": "agree"}, "rates": {"about": "By transition-state theory, at kT/h over the highest in free energy of the top and the two sides, with no tunnelling, diffusion or count of equivalent paths. Where two fragments meet, a constant is per site, and is to be multiplied by both coverages. The adsorbate's atoms vibrate harmonically on a rigid slab, with imaginary modes and those under 50 cm⁻¹ raised to that, which understates the entropy of what is loosely bound. They leave out the layer's own vibrations and the entropy of its arrangements.", "°C": [200, 300, 400], "forward": {"rev-vdW-DF2_zero_point_change_to_the_top_eV": -0.14, "rev-vdW-DF2_prefactor_over_the_top_at_300_°C_per_s": "4.8e+12", "log10_rate_constant_per_s": {"rev-vdW-DF2": [8.9, 9.6, 10.1], "r²SCAN+rVV10": [9.2, 9.8, 10.3], "optB88-vdW": [8.1, 8.9, 9.5], "RPBE": [8.5, 9.2, 9.8], "range": [1.1, 0.9, 0.8], "range_without_RPBE": [1.1, 0.9, 0.8]}}, "backward": {"rev-vdW-DF2_zero_point_change_to_the_top_eV": 0.0, "rev-vdW-DF2_prefactor_over_the_top_at_300_°C_per_s": "3.6e+13", "log10_rate_constant_per_s": {"rev-vdW-DF2": [0.4, 2.8, 4.4], "r²SCAN+rVV10": [-0.7, 1.8, 3.6], "optB88-vdW": [0.7, 3.0, 4.6], "RPBE": [1.2, 3.4, 5.0], "range": [1.9, 1.6, 1.4], "range_without_RPBE": [1.4, 1.2, 1.0]}}, "from_the_gas": {"about": "Of an ideal gas that is trapped at every collision, and then either leaves or takes this step, on 15 sites a nm². It assumes a free way to where the path begins, which may be a ready hole in the layer, so the real chance may be orders of magnitude lower.", "collisions_per_site_and_s_at_10_Pa": [14000.0, 13000.0, 12000.0], "log10_chance_per_collision_if_the_way_in_is_free": {"rev-vdW-DF2": [-0.2, -0.5, -0.8], "r²SCAN+rVV10": [0.0, 0.0, -0.1], "optB88-vdW": [-0.4, -0.8, -1.1], "RPBE": [-7.9, -7.1, -6.5], "range": [7.9, 7.1, 6.4], "range_without_RPBE": [0.4, 0.8, 1.0]}}}, "in_rev-vdW-DF2": {"apart": {"CH3OH*": "O to 1 Ir", "CH2OH*": "C to 1 Ir; O to 1 Ir", "H*": "H to 2 Ir"}, "along_the_path": {"before": {"eV_against_the_top_on_the_structures_mesh": -0.3, "parting_C1–H4_Å": 1.1, "bonded": "it lies clear of the slab"}, "top": {"eV_against_the_top_on_the_structures_mesh": 0.0, "parting_C1–H4_Å": 1.44, "bonded": "C to 1 Ir; H to 1 Ir"}, "after": {"eV_against_the_top_on_the_structures_mesh": -0.67, "parting_C1–H4_Å": 2.35, "bonded": "C to 1 Ir; H to 1 Ir; O to 1 Ir"}}, "at_the_top": {"bonds_to_the_slab_Å": {"C1–Ir(s)": [2.31], "H4–Ir(s)": [1.66]}, "own_bonds_Å": {"C1–H2": 1.1, "C1–H3": 1.1, "C1–O5": 1.39, "O5–H6": 0.99}, "bader_charge_e": 0.02, "bader_charges_e": {"C1": 0.45, "H2": 0.04, "H3": 0.07, "H4": -0.01, "O5": -1.07, "H6": 0.55}, "work_function_eV": {"the_layer_alone": 4.24, "with_it": 4.2}, "wavenumbers_cm-1": "686i 58 84 140 222 391 523 601 803 1030 1131 1196 1344 1409 1991 2940 2989 3356", "to_the_nearest_spectators_Å": ["H3–H(l) 2.07", "H3–H(l) 2.46", "O5–H(l) 4.08"], "structure_Å": "C1 0.00 0.00 1.94; H2 -0.44 0.18 2.93; H3 0.42 0.94 1.56; H4 -1.32 -0.44 1.57; O5 0.91 -1.04 2.06; H6 1.36 -1.17 1.19; Ir(s) -1.15 -0.15 -0.06; H(l) 2.14 2.04 1.90; H(l) -0.80 2.84 2.54; H(l) 4.93 -1.54 2.52"}}, "notes": ["Some of the clean face's values are from a cell of another width."], "doubts": ["Some of these results are doubtful; see the notes after them."], "notes_on_the_results": {"doubts": ["In rev-vdW-DF2 1 of 4 starts of CH2OH* on the clean face didn't stay as they were. The lowest of those became CHOH* + H*, 0.53 eV below the given state, which may be short-lived."]}, "run_times": ["a search for a fragment's layers with the learned potential PET-MAD (220 atoms): 7,544 s on 16 vCPUs (AMD EPYC).", "anneals by molecular dynamics, and relaxations with a learned potential, and not DFT (150 atoms): 92 s on one shared H100.", "relaxations with a learned potential, and not DFT (150 atoms): 2 s on one shared H100.", "rev-vdW-DF2 relaxation of a slab in our DFT code, 4 runs (150 atoms): 554 to 1,380 s each on 16 vCPUs (AMD EPYC).", "rev-vdW-DF2 single point on a slab in our DFT code, with a search for lower electronic states, 4 runs (150 to 156 atoms): 77 to 842 s each on 16 vCPUs (AMD EPYC, Intel Xeon).", "a search for a fragment's poses with the learned potential PET-MAD (126 atoms): 439 s on 16 vCPUs (AMD EPYC).", "a search for a step's saddles with the learned potential PET-MAD, 2 runs (126 to 156 atoms): 2,066 to 2,105 s each on 16 vCPUs (AMD EPYC, Intel Xeon).", "a search for a fragment's poses among spectators with the learned potential PET-MAD (156 atoms): 448 s on 16 vCPUs (Intel Xeon).", "rev-vdW-DF2 search for a saddle and its ends in our DFT code, with the learned potential PET-MAD choosing the steps (156 atoms): 4,545 s on 16 vCPUs (Intel Xeon).", "r²SCAN+rVV10 single point on a slab in our DFT code, with a search for lower electronic states, 2 runs (150 to 156 atoms): 275 to 290 s each on 16 vCPUs (AMD EPYC).", "optB88-vdW single point on a slab in our DFT code, with a search for lower electronic states, 2 runs (150 to 156 atoms): 107 to 316 s each on 16 vCPUs (AMD EPYC, Intel Xeon).", "RPBE single point on a slab in our DFT code, with a search for lower electronic states, 2 runs (150 to 156 atoms): 76 to 215 s each on 16 vCPUs (AMD EPYC, Intel Xeon).", "rev-vdW-DF2 force constants of an adsorbate by finite differences in our DFT code (156 atoms): 1,318 s on 16 vCPUs (AMD EPYC)."]}